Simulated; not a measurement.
{"formula": "Rb3NdTm2Te6", "space_group": "C2/m", "property": "effective masses", "method": {"name": "r²SCAN+rVV10 without spin–orbit coupling or phonons, as the bare bands' conductivity masses, averaged over each edge's carriers at 300 K", "program": "Our DFT code and BoltzTraP2 26.3.1", "known_error": "We have no test with 4f electrons in the core, and in our tests against HSE06 with spin–orbit coupling, r²SCAN's mean masses were 8% off for the electrons of 12 semiconductors and 13% off for the holes of nine, which were mostly too light."}, "notes": ["A carrier's mass is the harmonic mean over directions.", "The distance to the next band is the least at one k-point, among the states within 0.1 eV of the edge.", "Spin–orbit coupling on its heavy atoms can change the masses markedly.", "Real 4f levels, which are left out, can lie within the gap, and then take the place of a band edge.", "Coordinates of k are in the reciprocal axes of the conventional cell.", "The remaining notes are on the crystal's structure and ground state.", "Nd and Tm are calculated as trivalent, with their 4f electrons held in the core, so those moments and levels are left out. Their PAW files are pslibrary's, regenerated with an added f projector that was set by agreement with VASP.", "Tm's empty 4f level may really lie below the conduction band, and narrow the gap.", "The ground state leaves out spin–orbit coupling, which may narrow its gap.", "The gap in r²SCAN+rVV10 is typically 20 to 30% too narrow, by our tests."], "structure": {"cell": {"a": 7.777, "b": 13.471, "c": 8.825, "beta": 107.1}, "sites": [["Rb", "2a", 0, 0, 0], ["Rb", "4g", 0, 0.337, 0], ["Nd", "2d", 0, 0.5, 0.5], ["Tm", "4h", 0, 0.1672, 0.5], ["Te", "4i", 0.2228, 0, 0.7008], ["Te", "8j", 0.2396, 0.328, 0.7024]], "relaxed_in": "r²SCAN+rVV10", "starting_structure": "a calculated one from the Alexandria database"}, "values": {"electron_mass_mₑ": 0.49, "electron_masses_by_direction_mₑ": {"along b": 0.43, "along a": 0.43, "normal to the ab plane": 0.73}, "electron_density_of_states_mass_mₑ": 1.4, "effective_density_of_conduction_states_at_300_K_per_cm3": 4e+19, "conduction_bottom_at": "zone-boundary point k = (0, 1, 0)", "distance_to_the_next_conduction_band_eV": 0.19, "hole_mass_mₑ": 0.53, "hole_masses_by_direction_mₑ": {"along a": 0.38, "along b": 0.38, "normal to the ab plane": 2.6}, "hole_density_of_states_mass_mₑ": 1.0, "effective_density_of_valence_states_at_300_K_per_cm3": 2.6e+19, "valence_top_at": "Γ", "distance_to_the_next_valence_band_eV": 0.0}, "ground_state": {"method": "r²SCAN+rVV10", "program": "our DFT code", "energy_above_hull_meV_per_atom": 2, "magnetic_order_without_4f_moments": "none"}, "notes_on_the_results": {"notes": ["Two bands meet at the valence top, to within 5 meV."]}, "run_times": {"this_property": ["Our DFT code, r²SCAN+rVV10 single point with band energies, 6 runs (12 atoms, 3×3×3 k-mesh): from 11 s (bands at 39 k-points) to 43 s (bands at 274 k-points) on 16 vCPUs (Intel Xeon), summing to 3.1 min.", "BoltzTraP2, band interpolation and Boltzmann transport (12 atoms, 6 bands, 799 irreducible k-points): 26 s on 4 vCPUs (AMD EPYC).", "Together these used 52 vCPU-minutes."]}}